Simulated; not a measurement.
{"formula": "LaAu2GaSi", "space_group": "P4/nmm", "property": "electric field gradients and quadrupole couplings", "method": {"name": "r²SCAN", "program": "dft", "known_error": "These runs use's own PAW data, which differ from the ground state's."}, "notes": ["The gradients are for atoms at rest. Vzz is the tensor's principal value of largest size. A coupling is the size of eQVzz/h, for the isotope's tabulated quadrupole moment Q (Stone, IAEA, INDC(NDS)-0833, 2021). A site's number counts its element's sites in the structure's order.", "Spin–orbit coupling is left out, which can move the gradients at and beside Au. In our tests it moved some heavy elements' by next to nothing, and Bi's in Bi₂Se₃ by over half."], "caution": "Some of these results are doubtful; see the notes after them.", "structure": {"origin_choice": 2, "cell": {"a": 4.384, "c": 10.486}, "sites": [["La", "2c", 0.25, 0.25, 0.2444], ["Au", "2a", 0.75, 0.25, 0], ["Au", "2c", 0.25, 0.25, 0.6358], ["Ga", "2b", 0.75, 0.25, 0.5], ["Si", "2c", 0.25, 0.25, 0.8686]], "relaxed_in": "r²SCAN", "starting_structure": "a guess, made by putting other elements into a known structure and scaling its cell"}, "values": {"sites": {"La": {"Vzz_1e21_V_per_m2": 5.82, "asymmetry": 0.0, "isotope": "139La", "quadrupole_coupling_size_MHz": 29.0, "highest_NQR_line_MHz": 6.21}, "Au1": {"Vzz_1e21_V_per_m2": -14.2, "asymmetry": 0.0, "Vzz_axis": "along c", "isotope": "197Au", "quadrupole_coupling_size_MHz": 188, "highest_NQR_line_MHz": 93.8}, "Au2": {"Vzz_1e21_V_per_m2": -3.61, "asymmetry": 0.0, "Vzz_axis": "along c (towards a neighbouring Si)", "isotope": "197Au", "quadrupole_coupling_size_MHz": 47.8, "highest_NQR_line_MHz": 23.9}, "Ga": {"Vzz_1e21_V_per_m2": -4.42, "asymmetry": 0.0, "isotope": "69Ga", "quadrupole_coupling_size_MHz": 18.3, "highest_NQR_line_MHz": 9.13}, "Si": {"Vzz_1e21_V_per_m2": 0.64, "asymmetry": 0.0}}}, "ground_state": {"method": "r²SCAN", "program": "dft", "energy_above_hull_meV_per_atom": 0, "magnetic_order": "none"}, "notes_on_the_results": {"notes": ["By Löwdin's projections in the DFT code, Au1's d orbitals hold 9.56 electrons, and dxy + dx²−y² − (dxz + dyz)/2 − dz² is +0.03, with z along the axis of Vzz; Au2's d orbitals hold 9.50 electrons, and dxy + dx²−y² − (dxz + dyz)/2 − dz² is +0.02, with z along the axis of Vzz. These counts move charge from anions to cations, so they compare only between sites with like neighbours, and to about 0.03 electron. A positive imbalance makes Vzz more positive, but uneven p orbitals, which aren't counted, often outweigh it.", "The gradient at Au1 and Au2 is less sure than the known error says. Those of linear gold(I) were 11 to 38% too small, and those of square-planar gold(III) up to 1.9 mm/s off, most of all where the measured one is near zero.", "At La, Ga and Si, a coarser mesh of k-points may change the gradient by up to a quarter, or by 0.04 × 10²¹ V/m² where it is small."]}, "run_times": {"this_property": ["r²SCAN single point with electric field gradients (10 atoms, 1,960 k-points): 3.2 min on 4 vCPUs (Intel Xeon).", "r²SCAN single point with electric field gradients on a coarser k-mesh as a check (10 atoms, 968 k-points): 29 s on 4 vCPUs (Intel Xeon).", "r²SCAN single point (10 atoms, 432 k-points): 26 s on 4 vCPUs (AMD EPYC).", "Together these used 16 vCPU-minutes."]}}